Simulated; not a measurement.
{"formula": "Ag2CuF6", "space_group": "P2_1/c", "property": "band gap and magnetic moments under pressure", "method": {"name": "r²SCAN, from cells of slightly less and more volume with the shape and atoms relaxed, at 0 K", "program": "dft", "known_error": "In our tests of r²SCAN on nine mostly stiff crystals without moments, the gap's dE/d ln V was on average 1.0 eV from the measured one and its dE/dP 7 meV per GPa, though a soft crystal's error per GPa can be many times that, and those tests say nothing of a magnet's slopes."}, "notes": ["The remaining notes are on the crystal's structure and ground state.", "r²SCAN can choose the wrong magnetic order, or give one to a crystal that really has none."], "caution": "The crystal's structure or ground state is in some doubt; see the notes after the results.", "values": {"gap_slope_with_pressure_meV_per_GPa": null, "gap_slope_with_log_volume_eV": null, "least_direct_gap_slope_with_log_volume_eV": null, "log_moment_slope_with_log_volume": -0.02, "hydrostatic_bulk_modulus_GPa": 65.0}, "structure": {"cell": {"a": 4.849, "b": 4.848, "c": 11.042, "beta": 109.87}, "sites": [["Ag", "4e", 0.3325, 0.0141, 0.3348], ["Cu", "2a", 0, 0, 0], ["F", "4e", 0.0706, 0.6859, 0.3617], ["F", "4e", 0.2589, 0.2167, 0.4921], ["F", "4e", 0.3548, 0.6761, 0.6616]], "relaxed_in": "r²SCAN", "starting_structure": "a calculated one from the Open Quantum Materials Database"}, "ground_state": {"method": "r²SCAN", "program": "dft", "energy_above_hull_meV_per_atom": 19, "band_gap_eV": 0.05, "magnetic_order": "antiferromagnetic"}, "notes_on_the_results": {"notes": ["With 1% less and more volume (steps of 0.01 in ln V), and the shape and atoms relaxed, in the same magnetic order, the pressure changes by +0.64 and −0.66 GPa, which is a bulk modulus of 65.0 GPa. Each 1% of volume changes a by 0.45%, b by 0.22% and c by 0.27%, and the angles too.", "The r²SCAN gap falls under 0.05 eV, which counts as none, when squeezed and once the atoms are relaxed more tightly, so no slope is given. From the squeezed cell to the stretched one, the conduction bands begin 0.025, 0.050 and 0.077 eV above the top of the valence bands.", "The integral of the spin density's size, which is 0.29 μB per atom, changes by +0.06% when squeezed and by +0.02% when stretched, so d ln m/d ln V is −0.02.", "The remaining notes are on the crystal's structure and ground state.", "The crystal's relaxation began in space group P4_2/mnm with 18 atoms in the primitive cell, and didn't keep that symmetry.", "Against the structure on which the magnetic orders were first compared, the lowest one's relaxation strains the crystal by up to 6.4% and shifts atoms by up to 0.21 Å.", "Without a U, the gap in r²SCAN of a compound with moments on an open d shell can be several times too narrow."]}, "run_times": {"this_property": ["r²SCAN relaxation in a fixed cell, 9 runs (36 atoms, 192 k-points, spin-polarised): from 55 s (1 step) to 2.6 min (5 steps) on 16 vCPUs (AMD EPYC), summing to 16 min.", "r²SCAN single point with band energies, 3 runs (36 atoms, 192 k-points, bands at 160 k-points, spin-polarised): 2.0 to 2.2 min each on 16 vCPUs (AMD EPYC), summing to 6.2 min.", "Together these used 6.0 vCPU-hours."]}}